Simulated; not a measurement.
{"molecule": "Si(SiH3)3", "what": "The cross section and rate for the ionisation of tris(silyl)silicon by electrons, with its polarisability, in the gas", "formula": "H9Si4", "ligands": {"SiH3": "silyl"}, "about": "Each species is calculated as one molecule in vacuum, in its lowest form found. Molecules are chosen to fill series, and some have never been made.", "series": ["The ions of M(SiH3)3, in the gas", "The ions of SiX3, in the gas", "The ions of SiH₃₋ₙ(SiH3)ₙ, in the gas", "The ions of SiMe₃₋ₙ(SiH3)ₙ, in the gas", "The ions of Si(SiH3)ₙ, in the gas", "The ions of Si(SiH3)₃₋ₙFₙ, in the gas", "The ions of Si(SiH3)₃₋ₙClₙ, in the gas"], "method": {"structure": "The lowest form found of the neutral, a doublet, from starts that the learned potential OrbMol-v2 proposed. It was relaxed in ωB97X-D3(BJ), in PySCF.", "cross_section": "The binary-encounter-Bethe (BEB) model of Kim and Rudd (Phys. Rev. A 50, 3954), a formula with no fitted constant, on the binding and kinetic energies of Hartree–Fock orbitals from PySCF 2.15.1. Those are in def2-TZVP. The level with the largest share (96%) of the orbital that ωB97X-D3(BJ)'s ion lacks is moved to ωB97M-V's vertical ionisation energy, as is any that lies above that, and the others keep Hartree–Fock's energies, which are often too deep. The rates depend strongly on those levels, so they're rougher than the peak. It's the total over all the ions that a collision gives, but leaves out excitation followed by autoionisation. Orbitals of like energies are listed together. Atoms beyond Ne have that basis uncontracted, and SBKJC core potentials, after Huo and Kim (Chem. Phys. Lett. 319, 576). Ionisation from those cores is left out.", "on_G₀W₀'s_levels": "The same sum, on ωB97X-D3(BJ)'s orbitals in that basis, with their binding energies from PySCF's G₀W₀ (density-fitted, by analytic continuation), and with no level moved. Each estimates a band of the photoelectron spectrum, without spin–orbit coupling, though beyond about 20 eV a real band often breaks up into satellites. Levels that DFT puts deeper than 40 eV only keep DFT's energies, and are marked so. A level's make-up is Löwdin's, in the free atoms' orbitals. Each spin has levels of its own, which only roughly stand for the ion's multiplets.", "dipole_and_polarisability": "ωB97M-V without its VV10 term, in PySCF, with all electrons in x2c-TZVPPall and diffuse functions. The polarisability is the electronic part alone, from the dipole in small static fields."}, "checks_against_measurements": ["On 13 measured peak cross sections of main-group molecules (etchants, CO2 and halides of Si, Ga, Ge and Sn), BEB on Hartree–Fock's levels is off by a mean of 1.54 Å² (20.6%), and it misses the limits that were set beforehand (20% in values, 50% in their differences, and 85% of those with the right sign). Its mean signed error is -9.8%, and its largest is 3.71 Å². Its differences between related molecules are 38% off, and 10 of the 11 that are clearly not zero have the right sign. On those 13, BEB on G₀W₀'s levels is off by 22.7%, and misses the limits too. On 7 more (alcohols, oxides of nitrogen and C2H2), which are too few to judge, the two are off by 12.5% and 20.6%, or 16.1% and 19.5% with a rough value for SiMe4.", "The rates, and the cross sections away from the peak, aren't checked.", "On 240 measured photoelectron bands up to 20 eV, of 50 small closed-shell molecules with no metal (matched in order), G₀W₀ is off by a mean of 0.24 eV (1.6%) and at most 1.0 eV, which passes the limit of 3% that was set beforehand. On 58 measured first bands of closed shells, many with heavy atoms, G₀W₀ is off by a mean of 0.15 eV (1.3%) and at most 0.5 eV, which passes the limit of 3% that was set beforehand. Radicals' aren't checked.", "On 16 measured polarisabilities (of hydrides, halides, three metallocenes and OsO4), ωB97M-V is off by a mean of 0.31 Å³ (3.6%), which passes the limit of 6% that was set beforehand, as do its trends. It had no case like this one, so this counts as unchecked."], "vertical_ionisation_energy_eV": {"ωB97M-V": 7.7, "PBE0-D3(BJ)": 7.85, "r²SCAN-D4": 7.93, "B2GP-PLYP-D3(BJ)": 7.75, "CCSD(T)": 7.82}, "Hartree–Fock_orbitals_[binding_eV,kinetic_eV,electrons]": [[8.6, 12.6, 1, "moved to the ionisation energy"], [10.6, 14.3, 4], [13.2, 14.5, 7], [13.5, 13.7, 5], [15.5, 11.0, 1], [16.6, 10.9, 1], [19.6, 8.7, 4], [20.8, 6.8, 1], [21.4, 6.3, 1]], "BEB_cross_section_Å²": {"8 eV": 0.0601, "10 eV": 0.473, "12 eV": 1.29, "15 eV": 3.59, "20 eV": 7.95, "30 eV": 13.6, "50 eV": 16.8, "70 eV": 16.7, "100 eV": 15.3, "200 eV": 11.1, "500 eV": 6.09, "1000 eV": 3.59}, "its_peak": {"eV": 58, "Å²": 16.9}, "BEB_rate_coefficient_for_Maxwellian_electrons_m³_per_s": {"kT = 2 eV": {"value": 7.8e-16, "with_the_methods'_highest_and_lowest_ionisation_energies": [7.1e-16, 7.8e-16]}, "kT = 3 eV": {"value": 5.2e-15, "with_the_methods'_highest_and_lowest_ionisation_energies": [4.9e-15, 5.2e-15]}, "kT = 5 eV": {"value": 3e-14, "with_the_methods'_highest_and_lowest_ionisation_energies": [2.9e-14, 3e-14]}, "kT = 10 eV": {"value": 1.4e-13, "with_the_methods'_highest_and_lowest_ionisation_energies": [1.4e-13, 1.4e-13]}}, "on_G₀W₀'s_levels": {"G₀W₀_levels_[binding_eV,kinetic_eV,electrons,make-up]": [[8.1, 12.9, 1, "81% Si 3p"], [10.1, 14.3, 2, "78% Si 3p"], [10.3, 14.3, 2, "77% Si 3p"], [12.6, 14.6, 7, "58% H 1s, 39% Si 3p"], [12.9, 13.5, 5, "53% H 1s, 43% Si 3p"], [14.6, 10.9, 1, "36% Si 3s, 35% Si 3p"], [15.1, 11.0, 1, "38% Si 3s, 31% Si 3p"], [17.9, 8.7, 4, "49% Si 3s, 39% H 1s"], [18.8, 6.4, 2, "70% Si 3s, 22% H 1s"]], "BEB_cross_section_Å²": {"10 eV": 0.35, "12 eV": 1.34, "15 eV": 4.25, "20 eV": 9.21, "30 eV": 15.2, "50 eV": 18.4, "70 eV": 18.1, "100 eV": 16.5, "200 eV": 11.9, "500 eV": 6.48, "1000 eV": 3.81}, "its_peak": {"eV": 56, "Å²": 18.4}, "BEB_rate_coefficient_for_Maxwellian_electrons_m³_per_s": {"kT = 2 eV": 8e-16, "kT = 3 eV": 5.7e-15, "kT = 5 eV": 3.4e-14, "kT = 10 eV": 1.6e-13}, "agreement": "Its first level, at 8.07 eV, is 5% above ωB97M-V's vertical ionisation energy. Its peak is 9% above that on Hartree–Fock's levels, and its rate at kT = 3 eV is 11% above theirs."}, "in_ωB97M-V": {"dipole_moment_D": 0.09, "mean_polarisability_Å³": 19.0}, "atoms_in_ωB97X-D3(BJ)_Å": "Si 0.000 0.000 0.000; Si 2.043 -0.935 0.537; H 2.844 -0.033 1.410; H 2.819 -1.194 -0.705; H 1.834 -2.219 1.257; Si -1.499 0.173 1.750; H -1.056 1.185 2.749; H -2.831 0.580 1.230; H -1.623 -1.140 2.437; Si 0.087 1.827 -1.412; H 0.691 3.010 -0.738; H -1.288 2.188 -1.849; H 0.908 1.499 -2.607", "run_times": ["ωB97X-D3(BJ) relaxations of a neutral species, with its vibrations, and its single points in four functionals and with spin–orbit coupling, and its ions at that structure, its Hartree–Fock orbitals and its dipole in small fields, in PySCF (13 atoms): 726 s on 4 vCPUs (AMD EPYC).", "ωB97X-D3(BJ) single points of a neutral and its cation, with the neutral's Hartree–Fock orbitals and G0W0 levels, in PySCF (13 atoms): 58 s on 4 vCPUs (AMD EPYC)."]}